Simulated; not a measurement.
{"formula": "BaP3", "space_group": "C2/m", "property": "refractive index and optical absorption", "method": {"name": "r²SCAN by independent particles, moved to HSE06's gap, without excitons, local fields, phonons or spin–orbit coupling", "program": "dft", "known_error": "In our tests on 54 crystals with direct gaps over 1.2 eV, it missed the refractive index measured below the gap by 3% on average, while Abbe numbers were about a quarter too high, and absorption near the edge was often only half the measured."}, "notes": ["Coordinates of k are in the reciprocal axes of the conventional cell.", "The remaining notes are on the crystal's structure and ground state.", "A crystal with this formula and space group has been made, but this one began from another, predicted structure, and needn't have the same arrangement of atoms."], "caution": "Some of these results are doubtful; see the notes after them.", "structure": {"cell": {"a": 9.752, "b": 7.433, "c": 5.946, "beta": 113.72}, "sites": [["Ba", "4i", 0.1615, 0, 0.3522], ["P", "4i", 0.4787, 0, 0.1759], ["P", "8j", 0.1412, 0.2482, 0.8345]], "relaxed_in": "r²SCAN", "starting_structure": "a calculated one from the Alexandria database"}, "values": {"refractive_index_at_long_wavelengths": 3.15, "electronic_permittivity": 9.93, "refractive_index_at_589_nm": 3.6, "refractive_index_at_589_nm_by_polarisation": {"at 11° from c": 3.3, "along b": 3.73, "at 13° from a": 3.79}, "birefringence_at_long_wavelengths": 0.561, "birefringence_at_589_nm": 0.494, "abbe_number": null, "onset_of_direct_absorption_at_1_per_μm_eV": 0.98, "onset_above_band_gap_eV": 0.5, "onset_of_direct_absorption_at_10_per_μm_eV": 2.13, "direct_absorption_at_589_nm_per_μm": 9.6, "efficiency_of_an_ideal_solar_cell_0.5_μm_thick_by_direct_absorption_percent": 10.5}, "ground_state": {"method": "r²SCAN", "program": "dft", "energy_above_hull_meV_per_atom": 34, "magnetic_order": "none"}, "notes_on_the_results": {"notes": ["Every transition is moved up by 0.34 eV, which makes the least direct gap 0.61 eV, as in HSE06. The band gap in HSE06 is 0.49 eV, and without phonons nothing is absorbed between the two.", "The transition across r²SCAN's least direct gap, at the zone-boundary point k = (0, 0, 0.5), is weak: its Kane energy 2|p|²/m is 0.50 eV, as a mean over polarisations. The first transition at that point whose mean Kane energy is 1 eV or more lies 0.90 eV higher.", "Direct absorption that is under 1 per μm, but can still matter in a thick piece, begins at the least direct gap of 0.61 eV.", "Some polarisation reaches 1 per μm at 0.63 eV, and at 1.92 eV all of them do, a spread of 1.29 eV. The first polarisation lies along b and the last at 49° from a, 90° apart.", "Up to 8 eV, the mean ε₂, smoothed by 0.1 eV, has a peak of 11 at 4.5 eV.", "Light of 589 nm lies above the direct gap, so the index there is the real part of a complex one, which we haven't tested and which can change fast with the wavelength. The mean index rises by 0.3520 from 656 to 486 nm, for an Abbe number of 7.4, which doesn't count, since the crystal absorbs at or near those wavelengths.", "Sunlight (AM1.5G) offers 66.8 mA/cm² above the band gap of 0.49 eV, of which a film 500 nm thick on a mirror, with no reflection at its front, absorbs 51.3 by direct transitions. With only the radiative loss of a perfect absorber with that gap, a film's efficiency would be 10.5%. That is as uncertain as the absorption near the edge.", "The shift exceeds the gap that it corrects, so the strength of the absorption near the edge is uncertain.", "The onsets share the error of HSE06's gap. In our tests on 27 semiconductors to which it gave under 1 eV, HSE06 missed the measured gap by 0.2 eV on average.", "The remaining notes are on the crystal's structure and ground state.", "The crystal lies 34 meV per atom above another structure of this formula, one from the Materials Project in space group C2/m too but with its atoms arranged differently.", "In r²SCAN, a gap as narrow as this crystal's is often half the real one, or less."]}, "run_times": {"this_property": ["HSE06 single point with band energies, 2 runs (8 atoms, 80 k-points): 15 s (bands at 4 k-points) and 17 s (bands at 5 k-points) on 16 vCPUs (AMD EPYC).", "r²SCAN single point with independent-particle optics (8 atoms, 175 k-points, 72 bands, k·p interpolation between the k-points): 33 s on 4 vCPUs (AMD EPYC).", "r²SCAN single point with independent-particle optics (8 atoms, 175 k-points, 1 k-point for the optics, 21 empty bands): 14 s on 4 vCPUs (AMD EPYC).", "Together these used 12 vCPU-minutes."]}}